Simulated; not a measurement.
{"material": "amorphous SiO₂/largely crystalline HfO₂ with an oxide layer of 75% Nb and 25% Sr", "family": "dipole layers between amorphous silica and largely crystalline hafnia", "design": {"dopant": "Sr", "codopant": "Nb", "share": 75}, "added_cations_1e14_per_cm2": {"Nb": 5.44, "Sr": 1.81}, "method": "Learned potentials made this structure. NEP89 quenched the two films, and PET-MAD relaxed them, and then, with every mass set to 25 u, melted the middle of the stack at 5000 K, held it at 3200 K for 4.5 ps, cooled it to 1400 K in 9 ps and then to 100 K, and relaxed it. r²SCAN at 500 eV (PAW, Γ point, dipole correction) then relaxed it for up to 12 steps, towards 0.12 eV/Å. Atoms tagged 0 stayed where the potentials put them, and those tagged 2 moved as one body. The undoped stacks' and crystalline oxides' values were calculated beforehand in the DFT code, with the same PAW files. A threshold shift is the vacuum step of a blank, which is the same stack with a layer of HfO₂, less this stack's.", "check_against_measurements": "This method missed its check: for six elements, differences between mean shifts were 0.32 V off, where 0.25 was allowed and predicting no change gives 0.44. That supports a large change's direction, and not its size. The other quantities are unchecked. No measured shift was compared for Nb. Measured with Sr alone, in other stacks: the most negative of five caps of unknown dose (Kirsch et al., Applied Physics Letters, 2008), whose shifts were 0.25 to 0.6 V in size (Sivasubramani et al., VLSI Symposium 2007).", "limits": "There is no silicon channel, gate metal or fixed charge, and the layer was put at the interface by hand. The potentials have no explicit long-range electrostatics. PET-MAD's energies favour large dipoles more than r²SCAN's do, so it probably exaggerates differences between layers. The slab's free faces can set its gap. The melt's height is fixed by an assumed volume for each oxide, which the added thickness mostly repeats.", "note": "This is one small glass. Its step scatters from glass to glass by 0.6 to 1.2 V, depending on the layer, so only the mean of many is a prediction. A state's shares are as the DFT code divides it among the atoms, and another division would give other shares.", "zero_of_the_shifts": "The blank only adds HfO₂ to HfO₂, which should shift nothing, yet its vacuum step lies 0.26 ± 0.05 V from that of the stack with no layer, for an unknown cause. So the zero of these shifts is unsure by about that much, and those from the blank were mostly more negative than the measured ones.", "threshold_shift_of_all_cells_V": {"mean": -0.516, "standard_error": 0.071, "cells": 128, "mean_from_the_stack_with_no_layer": -0.252}, "r2SCAN": {"vacuum_step_hafnia_less_silica_eV": 0.96, "slab_gap_eV": 2.763, "highest_filled_state_shares": {"Si": 0.0, "O": 0.94, "Hf": 0.05, "Nb": 0.01, "Sr": 0.0}, "lowest_empty_state_shares": {"Si": 0.02, "O": 0.37, "Hf": 0.02, "Nb": 0.58, "Sr": 0.01}, "threshold_shift_V": -2.486, "largest_force_left_eV_per_angstrom": 0.096, "dopants": {"Nb": {"effective_coordination_number": 4.71, "oxygen_bond_angstrom": 1.934, "share_of_its_oxygens_on_Si": 0.11, "share_of_its_oxygens_on_Hf": 0.79}, "Sr": {"effective_coordination_number": 4.7, "oxygen_bond_angstrom": 2.502, "share_of_its_oxygens_on_Si": 0.4, "share_of_its_oxygens_on_Hf": 0.4}}, "Si_O_Si_bridges": 45, "oxygens_on_one_Si": 5, "O_O_bonds": 0}, "structure_from_the_learned_potentials": {"cell_angstrom": [10.5, 10.5, 30.0], "elements": "Si Si O O Si O Si O Si Si O O O O O O Si O O Si O O Si O O O O O Si O O O O Si O O Si Si O O Si O Si Si O O Si Si O O O O O O Si O O O O O O O Si O O Si O Si Si O O Si O O O Hf Hf O Hf Hf O Hf Hf O O O O O O Hf O O O O O O O O O Hf Hf O O O Hf Hf O O O Hf O O O O Hf O Hf O O Hf Hf O Hf Hf Hf Hf O O O O O Hf O Hf O O O O O Hf O O O Hf O O Nb O O O Nb Nb Sr Sr O O Nb O O O Nb O Nb O O O O O O", "tags": "1010111100011110001000011011000000011001111000111010100111000110000100011122122211121221221112212221211211121222212111221211212111222211212111221111111111111111111111111", "positions_angstrom": [[9.328, 4.894, 10.237], [3.743, 7.962, 6.308], [9.51, 8.161, 13.129], [6.683, 7.696, 8.203], [8.843, 6.837, 13.768], [1.249, 7.845, 9.641], [6.179, 9.686, 12.153], [2.716, 5.629, 9.351], [7.82, 4.75, 7.361], [2.595, 2.684, 7.637], [5.491, 1.182, 6.474], [2.444, 1.07, 12.642], [5.044, 5.518, 12.672], [5.091, 0.194, 12.863], [5.988, 9.84, 10.541], [7.615, 5.301, 8.879], [2.109, 6.927, 8.617], [10.08, 1.79, 8.473], [6.276, 6.691, 10.63], [6.416, 6.373, 9.087], [4.412, 10.348, 8.436], [3.906, 3.559, 7.956], [4.159, 0.345, 6.9], [7.76, 10.016, 12.456], [5.855, 8.156, 12.714], [9.396, 4.462, 7.197], [4.475, 2.821, 12.73], [4.216, 1.228, 10.667], [6.806, 7.455, 6.591], [1.114, 6.364, 7.485], [6.284, 1.548, 8.971], [2.072, 2.208, 9.073], [2.573, 7.153, 5.456], [4.028, 4.717, 9.077], [5.128, 5.672, 8.424], [0.08, 4.062, 9.643], [10.124, 7.954, 9.704], [6.64, 1.864, 7.405], [7.368, 5.939, 6.335], [2.479, 4.456, 12.427], [0.848, 1.464, 12.518], [8.003, 7.166, 15.092], [9.33, 9.531, 12.293], [9.496, 8.738, 6.663], [3.752, 9.564, 6.008], [1.523, 3.654, 6.964], [4.026, 1.325, 12.279], [0.542, 2.47, 9.566], [4.428, 4.184, 10.536], [0.493, 5.216, 5.268], [7.635, 6.188, 12.821], [6.892, 3.44, 7.128], [8.454, 4.115, 11.231], [9.544, 8.254, 8.224], [1.056, 6.641, 5.893], [9.592, 6.477, 10.22], [9.658, 9.108, 10.739], [0.423, 1.76, 10.979], [3.296, 7.754, 7.872], [2.926, 1.389, 6.746], [8.011, 1.134, 7.008], [10.342, 0.186, 12.845], [4.067, 4.285, 12.128], [10.473, 7.84, 5.71], [5.292, 7.533, 5.975], [9.605, 1.288, 6.979], [10.063, 10.273, 6.598], [5.24, 0.496, 9.66], [0.107, 3.94, 6.26], [7.954, 8.522, 6.121], [10.096, 2.412, 5.871], [6.178, 6.604, 12.24], [3.326, 9.605, 20.061], [6.028, 2.119, 21.053], [1.988, 4.046, 22.915], [8.708, 0.545, 24.297], [6.938, 2.568, 19.222], [4.706, 7.551, 22.722], [3.461, 0.547, 24.307], [6.122, 2.297, 23.196], [4.06, 2.987, 15.904], [1.754, 0.529, 19.939], [3.23, 4.725, 16.478], [9.959, 4.049, 22.711], [0.605, 2.156, 21.079], [9.958, 0.548, 22.715], [4.757, 2.3, 24.673], [5.828, 9.353, 21.033], [4.707, 0.551, 22.719], [0.875, 5.797, 23.197], [0.856, 4.005, 18.84], [0.63, 9.516, 21.048], [9.002, 7.115, 19.05], [9.956, 7.548, 22.712], [1.987, 7.549, 22.917], [5.156, 1.287, 18.683], [10.005, 2.3, 24.671], [7.565, 9.298, 24.721], [7.564, 5.793, 24.726], [8.996, 0.31, 17.609], [6.122, 9.297, 23.199], [6.83, 6.736, 17.704], [8.6, 8.952, 20.768], [2.314, 2.298, 24.732], [10.212, 7.671, 20.535], [9.164, 0.469, 20.799], [2.548, 5.754, 14.638], [2.316, 9.298, 24.731], [3.076, 6.271, 21.015], [3.46, 7.547, 24.309], [7.237, 0.547, 22.905], [4.707, 4.055, 22.721], [1.987, 0.547, 22.919], [6.178, 3.708, 17.519], [0.874, 2.297, 23.2], [7.72, 0.296, 19.323], [7.17, 8.518, 19.299], [8.884, 3.516, 18.726], [10.006, 9.294, 24.671], [8.711, 7.544, 24.298], [10.021, 3.706, 20.514], [7.564, 2.295, 24.72], [4.761, 0.678, 20.631], [4.287, 7.795, 20.553], [0.873, 9.296, 23.2], [8.769, 6.938, 16.993], [7.237, 4.047, 22.906], [3.098, 1.69, 20.672], [5.427, 9.111, 18.284], [2.512, 0.71, 18.086], [7.234, 7.545, 22.913], [3.46, 4.047, 24.308], [10.006, 5.795, 24.668], [8.71, 4.045, 24.296], [5.002, 0.415, 16.072], [9.922, 1.964, 16.612], [4.757, 5.798, 24.683], [8.488, 2.394, 20.831], [2.314, 5.798, 24.728], [2.247, 5.665, 19.334], [4.002, 6.838, 18.794], [0.361, 5.689, 20.9], [4.759, 9.3, 24.677], [6.12, 5.795, 23.204], [1.244, 7.641, 19.14], [0.458, 2.791, 13.365], [5.827, 2.322, 16.194], [1.931, 6.089, 17.326], [6.325, 4.442, 19.798], [9.166, 4.942, 16.468], [4.137, 10.384, 17.628], [5.505, 5.513, 18.505], [5.558, 7.942, 15.945], [8.484, 3.496, 13.512], [1.197, 3.917, 15.723], [3.675, 4.427, 18.471], [1.383, 8.123, 17.23], [4.843, 5.771, 16.449], [6.098, 6.956, 20.124], [6.654, 2.707, 14.664], [1.254, 4.697, 14.007], [0.052, 7.372, 16.132], [10.185, 3.635, 17.284], [0.326, 9.618, 17.326], [8.148, 8.973, 17.37], [7.4, 1.526, 17.171], [10.249, 0.752, 19.164], [10.016, 5.634, 13.734], [3.106, 8.843, 16.718]]}, "structure_after_r2SCAN": {"cell_angstrom": [10.5, 10.5, 30.0], "elements": "Si Si O O Si O Si O Si Si O O O O O O Si O O Si O O Si O O O O O Si O O O O Si O O Si Si O O Si O Si Si O O Si Si O O O O O O Si O O O O O O O Si O O Si O Si Si O O Si O O O Hf Hf O Hf Hf O Hf Hf O O O O O O Hf O O O O O O O O O Hf Hf O O O Hf Hf O O O Hf O O O O Hf O Hf O O Hf Hf O Hf Hf Hf Hf O O O O O Hf O Hf O O O O O Hf O O O Hf O O Nb O O O Nb Nb Sr Sr O O Nb O O O Nb O Nb O O O O O O", "tags": "1010111100011110001000011011000000011001111000111010100111000110000100011122122211121221221112212221211211121222212111221211212111222211212111221111111111111111111111111", "positions_angstrom": [[9.419, 4.888, 10.349], [3.743, 7.962, 6.308], [9.59, 8.178, 13.149], [6.683, 7.696, 8.203], [8.967, 6.83, 13.789], [1.26, 7.865, 9.622], [6.217, 9.682, 12.15], [2.712, 5.626, 9.342], [7.82, 4.75, 7.361], [2.595, 2.684, 7.637], [5.491, 1.182, 6.474], [2.488, 1.075, 12.641], [5.15, 5.49, 12.66], [5.127, 0.184, 12.846], [6.02, 9.84, 10.531], [7.615, 5.301, 8.879], [2.109, 6.927, 8.617], [10.08, 1.79, 8.473], [6.321, 6.696, 10.63], [6.416, 6.373, 9.087], [4.412, 10.348, 8.436], [3.906, 3.559, 7.956], [4.159, 0.345, 6.9], [7.798, 10.003, 12.448], [5.896, 8.155, 12.692], [9.396, 4.462, 7.197], [4.565, 2.808, 12.714], [4.228, 1.222, 10.665], [6.806, 7.455, 6.591], [1.114, 6.364, 7.485], [6.284, 1.548, 8.971], [2.072, 2.208, 9.073], [2.573, 7.153, 5.456], [4.028, 4.717, 9.077], [5.128, 5.672, 8.424], [0.11, 4.039, 9.674], [10.134, 7.958, 9.711], [6.64, 1.864, 7.405], [7.368, 5.939, 6.335], [2.572, 4.454, 12.445], [0.888, 1.466, 12.538], [8.192, 7.098, 15.156], [9.371, 9.531, 12.308], [9.496, 8.738, 6.663], [3.752, 9.564, 6.008], [1.523, 3.654, 6.964], [4.068, 1.322, 12.286], [0.549, 2.444, 9.59], [4.457, 4.187, 10.523], [0.493, 5.216, 5.268], [7.723, 6.248, 12.834], [6.892, 3.44, 7.128], [8.53, 4.128, 11.336], [9.544, 8.254, 8.224], [1.056, 6.641, 5.893], [9.637, 6.47, 10.219], [9.671, 9.104, 10.742], [0.452, 1.718, 10.984], [3.296, 7.754, 7.872], [2.926, 1.389, 6.746], [8.011, 1.134, 7.008], [10.387, 0.178, 12.852], [4.146, 4.275, 12.133], [10.473, 7.84, 5.71], [5.292, 7.533, 5.975], [9.605, 1.288, 6.979], [10.063, 10.273, 6.598], [5.25, 0.488, 9.67], [0.107, 3.94, 6.26], [7.954, 8.522, 6.121], [10.096, 2.412, 5.871], [6.258, 6.608, 12.247], [3.636, 9.516, 20.015], [6.319, 2.009, 21.094], [2.293, 3.937, 22.974], [9.013, 0.436, 24.356], [7.195, 2.461, 19.271], [5.012, 7.442, 22.78], [3.766, 0.438, 24.365], [6.427, 2.188, 23.255], [4.298, 2.871, 15.94], [2.015, 0.429, 19.995], [3.49, 4.623, 16.509], [10.264, 3.94, 22.77], [0.887, 2.051, 21.131], [10.263, 0.439, 22.774], [5.062, 2.192, 24.732], [6.116, 9.236, 21.085], [5.012, 0.442, 22.778], [1.18, 5.688, 23.256], [1.118, 3.878, 18.9], [0.942, 9.402, 21.096], [9.296, 7.0, 19.091], [10.261, 7.44, 22.771], [2.292, 7.44, 22.976], [5.405, 1.173, 18.734], [10.31, 2.191, 24.73], [7.87, 9.189, 24.78], [7.87, 5.684, 24.785], [9.254, 0.2, 17.695], [6.427, 9.188, 23.258], [7.098, 6.589, 17.734], [8.9, 8.853, 20.815], [2.62, 2.189, 24.791], [10.502, 7.568, 20.593], [9.426, 0.384, 20.886], [2.728, 5.725, 14.668], [2.621, 9.189, 24.79], [3.381, 6.148, 21.058], [3.765, 7.439, 24.367], [7.542, 0.438, 22.964], [5.012, 3.946, 22.78], [2.292, 0.439, 22.977], [6.416, 3.579, 17.555], [1.18, 2.188, 23.259], [7.981, 0.196, 19.395], [7.447, 8.421, 19.373], [9.138, 3.425, 18.778], [10.312, 9.185, 24.73], [9.016, 7.435, 24.357], [10.305, 3.597, 20.584], [7.869, 2.186, 24.779], [5.046, 0.572, 20.709], [4.582, 7.682, 20.598], [1.179, 9.188, 23.259], [9.034, 6.839, 17.052], [7.542, 3.938, 22.965], [3.377, 1.56, 20.738], [5.703, 8.981, 18.367], [2.744, 0.626, 18.131], [7.539, 7.436, 22.972], [3.765, 3.938, 24.366], [10.311, 5.686, 24.727], [9.015, 3.936, 24.355], [5.236, 0.258, 16.177], [10.199, 1.848, 16.689], [5.062, 5.689, 24.742], [8.768, 2.3, 20.883], [2.619, 5.689, 24.786], [2.515, 5.543, 19.402], [4.281, 6.719, 18.829], [0.656, 5.584, 20.948], [5.064, 9.191, 24.736], [6.425, 5.686, 23.263], [1.553, 7.513, 19.222], [0.513, 2.792, 13.366], [6.036, 2.152, 16.267], [2.154, 5.953, 17.382], [6.579, 4.336, 19.846], [9.437, 4.837, 16.504], [4.363, 10.257, 17.753], [5.767, 5.393, 18.547], [5.816, 7.882, 16.07], [8.603, 3.523, 13.705], [1.417, 3.822, 15.712], [3.93, 4.31, 18.481], [1.648, 7.984, 17.309], [5.087, 5.669, 16.458], [6.373, 6.841, 20.166], [6.833, 2.468, 14.701], [1.399, 4.706, 14.081], [0.302, 7.279, 16.173], [10.433, 3.521, 17.36], [0.578, 9.461, 17.478], [8.394, 8.866, 17.434], [7.66, 1.409, 17.23], [10.502, 0.667, 19.239], [10.136, 5.65, 13.731], [3.349, 8.726, 16.806]]}, "run_times": ["melt and quench of 2 cells with the learned potential PET-MAD, 64 runs (169 atoms): 2,205 to 4,944 s each on 4 vCPUs (AMD EPYC, Intel Xeon).", "r²SCAN relaxation, 128 runs (169 atoms): 111 to 1,099 s each on 16 vCPUs (AMD EPYC, Intel Xeon).", "HSE06 single point, 4 runs (169 atoms): 455 to 618 s each on 16 vCPUs (AMD EPYC)."]}